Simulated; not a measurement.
{"material": "amorphous Ni₆₃Ti₂₁P₁₆", "nominal_atomic_percent": {"Ni": 63.0, "P": 16.0, "Ti": 21.0}, "how_its_cells_were_made": "The learned potential PET-MAD-S 1.6 cooled 6 melts of about 100 atoms (starting temperature 1600 to 1800 K) at 18 to 20 K/ps, with its pressure corrected to DFT's, to 45% of their starting temperature, and then to 300 K in a few ps. VASP, in r²SCAN at one k-point, without spin, then relaxed each glass's atoms and volume at 0 K. So fast a quench leaves more disorder than a real glass has, and the composition may really crystallise or unmix.", "cell": "Number 5 of 6. One cell's values scatter about the glass's.", "atoms_in_the_cell": {"Ni": 63, "P": 16, "Ti": 21}, "structure": {"method": "A learned potential's quench, relaxed in r²SCAN by VASP.", "cubic_cell_side_angstrom": 10.61, "positions_angstrom": {"Ni": [[9.5, 5.06, 10.05], [2.79, 2.99, 4.98], [6.72, 1.23, 5.14], [5.74, 9.69, 4.47], [4.38, 2.82, 10.24], [2.15, 6.55, 2.22], [4.83, 3.33, 3.61], [7.19, 0.34, 2.99], [8.62, 9.27, 1.83], [0.3, 0.81, 7.8], [2.45, 7.26, 5.02], [7.24, 3.95, 8.95], [4.44, 9.09, 0.74], [8.58, 7.06, 3.47], [9.62, 9.51, 6.79], [0.37, 6.35, 4.05], [8.48, 6.91, 0.98], [0.15, 10.42, 1.06], [2.93, 4.55, 9.58], [1.45, 7.93, 9.36], [0.74, 1.98, 1.7], [5.08, 6.55, 8.41], [1.96, 8.79, 1.02], [2.85, 3.39, 7.33], [6.71, 1.27, 7.96], [1.62, 10.48, 3.14], [1.07, 4.29, 3.06], [4.96, 4.11, 8.18], [2.77, 2.4, 2.73], [8.35, 8.39, 8.31], [6.66, 7.49, 4.99], [0.62, 0.33, 5.45], [4.9, 0.61, 9.83], [0.24, 8.62, 4.89], [9.86, 3.17, 6.14], [6.64, 10.34, 0.65], [10.23, 6.82, 8.21], [4.64, 6.38, 2.1], [3.13, 5.13, 3.81], [2.76, 0.72, 6.57], [5.96, 7.34, 0.12], [7.5, 3.16, 6.55], [9.56, 3.61, 1.87], [6.81, 2.01, 10.43], [5.05, 0.26, 6.54], [8.88, 7.15, 6.04], [1.2, 4.69, 5.71], [7.09, 9.73, 6.6], [0.35, 6.79, 0.62], [5.09, 1.76, 1.7], [1.09, 4.48, 0.7], [4.02, 5.1, 5.98], [2.98, 9.79, 9.5], [8.51, 2.28, 3.78], [9.84, 0.15, 3.42], [8.86, 4.98, 7.37], [5.02, 2.8, 6.08], [6.51, 5.47, 3.65], [10.57, 1.75, 10.05], [8.96, 2.45, 8.26], [9.92, 8.67, 10.19], [2.43, 1.5, 8.97], [5.33, 5.01, 10.45]], "P": [[2.43, 9.62, 5.04], [6.7, 5.72, 1.44], [0.45, 6.74, 6.2], [4.42, 1.81, 8.0], [1.23, 2.3, 6.38], [6.77, 3.41, 4.52], [6.71, 7.59, 7.17], [1.06, 5.76, 9.5], [2.09, 2.7, 0.1], [5.16, 10.31, 2.4], [4.65, 6.63, 4.37], [3.51, 8.09, 8.33], [7.73, 8.67, 10.44], [8.75, 3.05, 10.41], [0.82, 10.23, 9.6], [10.0, 5.7, 2.21]], "Ti": [[6.49, 8.15, 2.48], [4.03, 0.93, 4.22], [6.89, 3.39, 1.87], [5.73, 9.22, 8.88], [3.38, 6.89, 10.61], [8.79, 1.18, 1.46], [2.51, 6.01, 7.54], [3.41, 8.54, 2.98], [8.81, 0.98, 6.2], [8.39, 9.29, 4.48], [8.64, 0.15, 9.17], [2.93, 0.51, 1.05], [0.38, 2.32, 4.0], [7.56, 6.25, 9.17], [6.41, 5.28, 6.39], [4.5, 8.4, 6.17], [1.41, 9.02, 7.21], [8.99, 4.8, 4.57], [0.53, 3.65, 8.4], [3.63, 4.21, 1.54], [0.11, 8.31, 2.49]]}}, "density": {"method": "The volume that VASP's r²SCAN gave after the learned potential's quench.", "known_error": "Against 31 measured amorphous metals it was 3% high on average, and its root-mean-square error in a change was 9%.", "g_per_cm3": 7.23}, "resistivity": {"method": "Calculated by the Kubo–Greenwood formula, in r²SCAN without spin, by our plane-wave PAW DFT code, at 500 eV on a shifted 3×3×3 mesh. The formula's delta function is broadened to a half-width of 0.1 eV at 1/e of its height. The conductivity is averaged over the axes. The structure is VASP's relaxed one, with no thermal motion, so the temperature enters only by the Fermi function. Spin–orbit coupling, localisation beyond the cell, and a real sample's impurities, voids and surfaces are left out.", "known_error": "It narrowly missed our bar on 93 measured amorphous metals with under 40% of Mn, Fe and Co. It was about 10% low on average, and the root-mean-square error of the logarithm was 26% (32% among films), against 53% for one constant. By a split made afterwards, the 71 that are based on transition metals give 21% against 28%, with 83% of clearly different pairs in the right order, where our bar is 85%. All ten that measure over 300 µΩ cm came out at 0.4 to 0.7 of that. Only one of the 93 held nitrogen, and none was a boride or phosphide of an early transition metal.", "at_300_k_microohm_cm": 168.0, "at_other_broadenings_microohm_cm": {"0.05 eV": 175.0, "0.2 eV": 166.0, "0.4 eV": 167.0}, "notes_on_the_results": {"cautions": ["Among the checked alloys that were calculated at 100 to 200 µΩ cm, one constant did as well as this method (22%), so a small difference from another such alloy may not be real."]}}, "density_of_states": {"method": "Our sums over the same levels, in r²SCAN without spin, by our plane-wave PAW DFT code, each broadened by exp(−x²/s²) with s = 0.15 eV, and counting both spins.", "known_error": "It wasn't checked against measurements. A measured Sommerfeld coefficient is larger than the bare one, by the electrons' coupling to vibrations and spins.", "at_the_fermi_level_per_ev_and_atom": 0.68}, "run_times": ["r²SCAN ground state and Kubo–Greenwood sums in our DFT code (100 atoms): 204 s on 16 vCPUs (AMD EPYC)."]}